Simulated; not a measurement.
{"formula": "Pd2PbBi", "space_group": "Cm", "property": "surface energy and work function", "of": {"face": "(1 1 0)", "terminations": ["Bi, with Pd at 0.26 Å beneath it as cut", "Pd, with Pb at 0.24 Å beneath it as cut"]}, "method": {"name": "r²SCAN on a slab", "program": "dft", "known_error": "In our r²SCAN tests, work functions were 0.2 eV too low on average and up to 0.7 (37 faces of 16 crystals), and five elements' mean surface energies within 21% of measurement; compounds' are untested."}, "notes": ["The surface stress is rough: in our test on one face of a metal, it went from 0.8 to 1.9 N/m with the mesh and the thickness.", "The slab's two sides differ, so its energy and stress are their means, and any pair of numbers is in the order of the terminations.", "The slab is bare and stoichiometric. A learned potential (PET-OMat) chose its cut and starting positions, from which r²SCAN relaxed it, with its middle held. A reconstruction may have been missed, and no other thickness was tried.", "The values leave out spin–orbit coupling."], "caution": "The crystal's structure or ground state is in some doubt; see the notes after the results.", "structure": {"cell": {"a": 7.271, "b": 8.727, "c": 5.625, "beta": 108.38}, "sites": [["Pd", "2a", 0, 0, 0], ["Pd", "2a", 0.4081, 0, 0.9884], ["Pd", "4b", 0.0466, 0.2566, 0.3382], ["Pb", "2a", 0.3189, 0, 0.4573], ["Pb", "2a", 0.8335, 0, 0.455], ["Bi", "4b", 0.1814, 0.2751, 0.8926]], "relaxed_in": "r²SCAN", "starting_structure": "a calculated one from the Materials Project", "slab": {"atoms": 24, "thickness_A": 16.2, "surface_cell": {"a": 5.62, "b": 5.68, "gamma": 78.4}}}, "values": {"mean_surface_energy_J_per_m2": 0.61, "work_function_eV": [4.31, 4.15], "mean_tensile_surface_stress_averaged_over_directions_N_per_m": 1.5, "outer_atoms_move_out_from_slab_middle_A": [{"Bi": -0.09}, {"Pd": -0.46}]}, "ground_state": {"method": "r²SCAN", "program": "dft", "energy_above_hull_meV_per_atom": 15, "magnetic_order": "none"}, "notes_on_the_results": {"notes": ["The cut breaks 9.6 Pd–Bi (2.95 to 3.04 Å), 9.6 Pd–Pb (2.90 to 3.37 Å) and 3.2 Pd–Pd (2.85 Å) bonds per nm², besides 6.4 Pb–Bi (3.57 to 3.58 Å) contacts, for the two new faces together.", "Another cut of this face gives 0.66 J/m², as the mean of its two sides.", "The remaining notes are on the crystal's structure and ground state.", "The crystal lies 15 meV per atom above another structure of this formula, one built by analogy with a form of Pd₂SnBi, in space group Pmmn."]}, "run_times": {"this_property": ["The learned potential PET-OMat, first guess at the structure, which DFT may not use (8 atoms): 9 s on 4 vCPUs (AMD EPYC).", "The learned potential PET-OMat, screening and relaxations of candidate slabs, 3 runs (at most 112 atoms): from 64 s (1 face) to 4.3 min (13 faces) on 16 vCPUs (AMD EPYC), summing to 6.5 min.", "r²SCAN relaxation in a fixed cell (24 atoms, 49 k-points, cell with vacuum, 4 steps): 2.8 min on 4 vCPUs (Intel Xeon 6975P-C).", "r²SCAN relaxation in a fixed cell, 4 runs (24 atoms, cell with vacuum, 5 steps): from 55 s to 81 s (both of those: 49 k-points) on 16 vCPUs (AMD EPYC), summing to 4.6 min.", "r²SCAN single point, 4 runs (24 atoms, cell with vacuum): from 52 s to 1.7 min (both of those: 100 k-points) on 16 vCPUs (AMD EPYC), summing to 5.1 min.", "r²SCAN single point, 3 runs (8 atoms): from 1.9 min (1,300 k-points) to 4.1 min (1,200 k-points) on 4 vCPUs (Intel Xeon 6975P-C), summing to 9.4 min.", "r²SCAN single point (24 atoms, 100 k-points, cell with vacuum): 6 s on one H100 GPU.", "Together these used 5.2 vCPU-hours and 6 s of an H100.", "These runs were for 5 cuts of its faces together."]}}